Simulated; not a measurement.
{"formula": "BaNiIrSi2", "space_group": "I-4m2", "property": "electric field gradients and quadrupole couplings", "method": {"name": "r²SCAN", "program": "our DFT code", "known_error": "These runs use's own PAW data, which differ from the ground state's."}, "notes": ["The gradients are for atoms at rest. Vzz is the tensor's principal value of largest size. A coupling is the size of eQVzz/h, for the isotope's tabulated quadrupole moment Q (Stone, IAEA, INDC(NDS)-0833, 2021).", "Spin–orbit coupling is left out, which can move the gradients at and beside Ir. In our tests it moved some heavy elements' by next to nothing, and Bi's in Bi₂Se₃ by over half."], "caution": "Some of these results are doubtful; see the notes after them.", "values": {"sites": {"Ba": {"Vzz_1e21_V_per_m2": -10.1, "asymmetry": 0.0, "isotope": "137Ba", "quadrupole_coupling_size_MHz": 57.4, "highest_NQR_line_MHz": 28.7}, "Ni": {"Vzz_1e21_V_per_m2": -0.68, "asymmetry": 0.0, "isotope": "61Ni", "quadrupole_coupling_size_MHz": 2.68, "highest_NQR_line_MHz": 1.34}, "Ir": {"Vzz_1e21_V_per_m2": 3.04, "asymmetry": 0.0, "Vzz_axis": "along c", "isotope": "191Ir", "quadrupole_coupling_size_MHz": 60.0, "highest_NQR_line_MHz": 30.0}, "Si": {"Vzz_1e21_V_per_m2": -1.74, "asymmetry": 0.54}}}, "structure": {"cell": {"a": 3.966, "c": 12.82}, "sites": [["Ba", "2a", 0, 0, 0], ["Ni", "2c", 0, 0.5, 0.25], ["Ir", "2d", 0, 0.5, 0.75], ["Si", "4e", 0, 0, 0.3449]], "relaxed_in": "r²SCAN", "starting_structure": "a calculated one from the Alexandria database"}, "ground_state": {"method": "r²SCAN", "program": "our DFT code", "energy_above_hull_meV_per_atom": 89, "magnetic_order": "none"}, "notes_on_the_results": {"notes": ["By Löwdin's projections in our DFT code, Ir's d orbitals hold 8.11 electrons, and dxy + dx²−y² − (dxz + dyz)/2 − dz² is −0.17, with z along the axis of Vzz. These counts move charge from anions to cations, so they compare only between sites with like neighbours, and to about 0.03 electron. A positive imbalance makes Vzz more positive, but uneven p orbitals, which aren't counted, often outweigh it.", "The gradient at Ir is less sure than the known error says.", "The gradient at Ni is less sure than the known error says. In our repeats of gradients over 0.3 × 10²¹ V/m² that passed our other checks, our DFT code's and VASP's sizes differed by over a quarter at 17 of 48 sites of Ni, against 4% of the sites of most other elements.", "At Ba, Ni and Si, a coarser mesh of k-points may change the gradient by up to a quarter, or by 0.04 × 10²¹ V/m² where it is small."]}, "run_times": {"this_property": ["Our DFT code, r²SCAN single point with electric field gradients (5 atoms, 3,969 k-points): 1.7 min on 4 vCPUs (Intel Xeon).", "Our DFT code, r²SCAN single point with electric field gradients on a coarser k-mesh as a check (5 atoms, 1,944 k-points): 14 s on 4 vCPUs (AMD EPYC).", "Our DFT code, r²SCAN single point (5 atoms, 972 k-points): 28 s on 4 vCPUs (Intel Xeon).", "Together these used 9.6 vCPU-minutes."]}}